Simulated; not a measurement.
{"formula": "Ag2In2SeS3", "space_group": "C2", "property": "core-level shift in X-ray photoemission", "of": {"line": "Ag 3d", "reference": "silver, in space group 225"}, "method": {"name": "r²SCAN without spin–orbit coupling, with a core electron taken out of one atom in a supercell of 48 atoms, and the valence electrons relaxed (ΔSCF). Our own script subtracts the reference crystal's result", "program": "VASP 6.6.1, with our DFT code and pydefect 0.10.1 for a charged supercell's images", "known_error": "In our tests on 31 lines of mostly covalent crystals with a gap and no oxygen or halogen, it missed the measured shifts by 0.3 eV on average, usually too high, and by about 0.9 in diamond, AlN and ZnS, while in ionic oxides most shifts were about 1 eV too high."}, "notes": ["The hole leaves the supercell charged. The screening part includes a correction of +0.28 eV for its periodic images, with the electrons' permittivity of 6.9 to 7.1 that our DFT code gives in r²SCAN.", "Counted from the valence band's top, as the known error's measurements of such crystals are too, a shift tells as much of that top as of the atom's charge. Counted from the Fermi level, as most spectra are, the line would lie higher by up to that top's real distance from the conduction band. The top is r²SCAN's, whose error differs between kinds of state, so a small shift between two crystals with unlike tops may be the functional's.", "A positive shift is a higher binding energy than the reference's. The initial-state part is from the level's depth in the ground state, and the screening part is positive where the hole is screened less well than in the reference. Satellites, vibrations and surfaces are left out.", "The level's depth is from the crystal's own cell, and the screening part from two runs of the supercell with the same settings, with the hole and without. There the hole's atom is a species of its own, and the others may have softer PAW files.", "The reference was calculated at its measured structure.", "The remaining notes are on the crystal's structure and ground state.", "r²SCAN+rVV10 puts Cu's and Ag's filled d levels too high, so such a compound's gap is typically 0.6 to 1.1 eV too narrow, and can close."], "structure": {"cell": {"a": 12.827, "b": 5.879, "c": 5.974, "beta": 117.4}, "sites": [["Ag", "4c", 0.1346, 0, 0.8647], ["In", "4c", 0.1251, 0.4866, 0.377], ["Se", "2a", 0, 0.7459, 0], ["S", "2b", 0, 0.2502, 0.5], ["S", "4c", 0.2479, 0.2338, 0.2631]], "relaxed_in": "r²SCAN+rVV10", "starting_structure": "a calculated one from the Open Quantum Materials Database"}, "values": {"binding_energy_from_the_valence_band_top_eV": 367.32, "binding_energy_shift_eV": -0.98, "initial_state_part_eV": -1.89, "screening_part_eV": 0.91, "counted_from": "the valence band's top", "reference_counted_from": "the Fermi level"}, "ground_state": {"method": "r²SCAN+rVV10", "program": "our DFT code", "energy_above_hull_meV_per_atom": 7, "magnetic_order": "none"}, "run_times": {"this_property": ["Our DFT code, r²SCAN DFPT permittivity and Born charges with their ground state (8 atoms, 180 k-points, further k-points of its own for the field's response): 43 s on 16 vCPUs (AMD EPYC).", "pydefect, image-charge correction: 1 s on 4 vCPUs (AMD EPYC).", "Its runs, timed or not, include those on its reference."]}}